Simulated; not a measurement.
{"formula": "TlCm5Se8", "space_group": "I-4", "property": "relaxed structure and formation energy", "method": {"name": "r²SCAN+rVV10", "program": "dft", "known_error": "On compounds of Pa to Cm in our tests, with or without rVV10, it missed over 50 measured formation enthalpies by 0.07 to 0.08 eV per atom and 147 volumes by 2.2% on average."}, "notes": ["DFT took every step of the relaxation. No distortion of lower symmetry was looked for, except any that an order of spins or orbitals brings, so the crystal may be unstable against one.", "The values with spin–orbit coupling rest on a further run, with no atom moved and the spins started along c. All the others leave it out. With Pa to Cm we haven't tested the coupling's effect on the formation energy against measurement, and it can differ much between functionals and between programs.", "The hull is built from a list of measured and predicted phases of these elements, in the same method. Most of those were relaxed by a learned potential and then loosely by DFT, which in a few left the potential's cell as it was.", "In our tests the cohesive energies of Th to Cm missed by up to 1 eV per atom.", "Without spin–orbit coupling, which lowers free atoms of Tl, Pb, Bi and Po, the cohesive energy is too high.", "The density takes Cm's mass number as 247.", "A label such as Cm1 counts that element's sites, in the structure's order.", "Our list of phases has no other structure of this formula, so none was compared.", "Nearly all the compounds of Cm from which the hull is built are copies of like elements' compounds, so a missing competing phase is likelier than usual.", "Curium has no stable isotope, so this crystal is radioactive.", "The gap in r²SCAN+rVV10 is typically 20 to 30% too narrow, by our tests.", "r²SCAN+rVV10 can choose the wrong magnetic order, or give one to a crystal that really has none."], "caution": "Some of these results are doubtful; see the notes after them.", "values": {"formation_energy_eV_per_atom": -1.88, "energy_above_hull_meV_per_atom": 29, "cohesive_energy_eV_per_atom": 5.07, "band_gap_eV": 1.36, "gap_is_direct": false, "least_direct_gap_eV": 1.62, "density_g_per_cm3": 9.8, "volume_Å3_per_atom": 25.07, "magnetic_order": "ferrimagnetic", "kind_of_order_is_decided_in_this_method": false, "net_moment_μB_per_formula_unit": 7.0, "formation_energy_with_spin_orbit_eV_per_atom": -1.842, "band_gap_with_spin_orbit_eV": 1.32, "dimensions_of_bonding": 3, "is_polar": false, "nearest_neighbours_Å": {"Cm–Se": 2.9, "Tl–Se": 3.11}, "neighbours": {"Tl": "8 Se (4 at 3.11 and 4 at 3.27 Å)", "Cm1": "8 Se (4 at 2.95 and 4 at 3.14 Å)", "Cm2": "8 Se at 2.90 to 3.32 Å", "Se1": "5 Cm at 2.90 to 3.32 Å and 1 Tl at 3.27 Å", "Se2": "5 Cm at 2.93 to 3.14 Å and 1 Tl at 3.11 Å"}, "lowest_mixture_of_other_formulas": [{"formula": "Cm2Se3", "space_group": "Pnma", "share_of_atoms": 0.714, "formation_energy_eV_per_atom": -2.073, "structure_is_by_analogy": true}, {"formula": "TlCmSe2", "space_group": "R-3m", "share_of_atoms": 0.286, "formation_energy_eV_per_atom": -1.5, "structure_is_by_analogy": true}], "energy_above_that_mixture_meV_per_atom": 29}, "structure": {"cell": {"a": 8.925, "c": 8.812}, "sites": [["Tl", "2a", 0, 0, 0], ["Cm", "2c", 0, 0.5, 0.25], ["Cm", "8g", 0.1348, 0.2546, 0.6283], ["Se", "8g", 0.071, 0.1838, 0.3133], ["Se", "8g", 0.0787, 0.3351, 0.9461]], "relaxed_in": "r²SCAN+rVV10", "before_relaxation": {"source": "a guess, made by putting other elements into another crystal's structure, with its cell estimated from like compounds, by learned potentials and a fit to DFT's volumes", "space_group": "I-4", "cell": {"a": 8.958, "c": 8.845}, "sites": [["Tl", "2a", 0, 0, 0], ["Cm", "2c", 0, 0.5, 0.25], ["Cm", "8g", 0.1339, 0.2558, 0.6279], ["Se", "8g", 0.0685, 0.1872, 0.3153], ["Se", "8g", 0.0787, 0.3347, 0.9436]]}}, "notes_on_the_results": {"notes": ["Through its 8 Se, Tl shares faces with 8 Cm, edges with 4 Cm, and corners with 8 Cm. Through its 8 Se, Cm1 shares faces with 8 Cm, edges with 4 Tl, and corners with 8 Cm. Through its 8 Se, Cm2 shares faces with 2 Tl and 6 Cm, edges with 4 Cm, and corners with 2 Tl and 6 Cm.", "The formation energy is relative to hcp Tl, antiferromagnetic distorted double hcp Cm and trigonal Se.", "The relaxed crystal is itself among the listed phases, one built by analogy with a form of TlLa₅Se₈.", "The magnetic order is undecided, since the lowest states are too close to rank with confidence.", "The gap depends on the order: in r²SCAN+rVV10 and on the same k-points, another state, with opposed spins and no net moment, has a gap that is 0.12 eV wider.", "The band gap is indirect, from the zone-boundary point k = (0.5, 0.5, 0) to Γ. Both edges of the gap belong to the majority spin. The least direct gap within one spin lies at the zone-boundary point k = (0.5, 0.5, 0). Here k is in the reciprocal axes of the conventional cell."]}, "run_times": {"relaxation_and_ground_state": ["r²SCAN+rVV10 single point, 5 runs (14 atoms, spin-polarised): from 64 s to 1.7 min (both of those: 3×3×3 k-mesh, light settings) on 4 vCPUs (Intel Xeon), summing to 7.5 min.", "r²SCAN+rVV10 single point, 10 runs (spin-polarised, light settings): from 32 s to 59 s (both of those: 28 atoms, 16 k-points) on 16 vCPUs (Intel Xeon), summing to 6.9 min.", "r²SCAN+rVV10 relaxation, 5 runs (spin-polarised): from 86 s (14 atoms, 108 k-points, 2 steps) to 35 min (28 atoms, 108 k-points, 4 steps) on 16 vCPUs (Intel Xeon), summing to 57 min.", "r²SCAN+rVV10 single point with band energies, 3 runs (14 atoms, spin-polarised): from 80 s (24 k-points, bands at 15 k-points) to 7.8 min (6×6×6 k-mesh, bands at 75 k-points) on 16 vCPUs (Intel Xeon), summing to 14 min.", "r²SCAN+rVV10+SOC single point with band energies (14 atoms, 24 k-points, bands at 15 k-points): 6.5 min on 16 vCPUs (Intel Xeon).", "Together these used 23 vCPU-hours."]}}